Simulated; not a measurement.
{"formula": "Fe5B6", "space_group": "Cmmm", "property": "optical response and colour of a metal", "method": {"name": "r²SCAN", "program": "dft", "known_error": "In our tests on 21 metals, its reflectance near 633 nm missed the measured one by 4 percentage points in the median, but by 19 to 28 in copper, TiN and AuAl₂, and in an earlier test by 38 in VN."}, "notes": ["The spectrum is that of independent particles, without local fields or spin–orbit coupling. The free electrons' damping isn't calculated, but taken as 0.1 eV. The transitions between bands are smeared by 0.1 eV, and their lifetimes, which would smooth peaks and dips, are left out.", "A reflectance is a flat surface's at normal incidence, and the colour is that of its mirror reflection in daylight. They and ε are means over polarisations. The film is free-standing and has that mean ε, and the sunlight is AM1.5G. The sphere is far smaller than the wavelength, and a value for a range is a mean over photon energy.", "These are the figures of the magnetic order that is given, and can change much with that order. The plasma energy and colour can be far off if the moments are false.", "The lowest plasmon is taken as the first energy at which ε₁ rises through zero with an ε₂ under 2, or under 5 if that zero is sharp.", "The remaining notes are on the crystal's structure and ground state.", "r²SCAN puts the magnetic metals Cr, Fe and Co too low in energy beside many of their compounds, so one that has been made can seem unstable, most of all where that element is among its competing phases.", "r²SCAN can give a metal moments that are too large, or that the real one lacks, and can choose the wrong order."], "values": {"unscreened_plasma_energy_of_free_electrons_eV": 4.14, "least_unscreened_plasma_energy_over_polarisations_eV": 2.3, "polarisation_of_plasmon_and_onset": "along c", "lowest_plasmon_eV": null, "interband_onset_eV": null, "reflectance_percent": {"450 nm": 46, "550 nm": 48, "633 nm": 48, "650 nm": 49}, "permittivity_at_633_nm": {"ε1": 2.7, "ε2": 17}, "interband_ε2": {"0.5 eV": 60, "0.75 eV": 40, "1 eV": 28, "1.25 eV": 22, "1.5 eV": 19, "2 eV": 17, "3 eV": 13, "5 eV": 8.5}, "colour_CIELAB": {"L*": 75, "a*": 0, "b*": 2, "C*": 2}, "sunlight_absorbed_by_an_opaque_piece_percent": 45, "daylight_through_a_10_nm_film_percent": 27, "width_of_hyperbolic_range_eV": 0.0, "absorption_of_a_small_sphere_in_water_um2_per_um3": {"400 to 700 nm": 15, "700 to 1350 nm": 6.6}, "mean_interband_ε2_from_800_to_2500_nm": 31}, "structure": {"cell": {"a": 2.931, "b": 20.336, "c": 2.904}, "sites": [["Fe", "2a", 0, 0, 0], ["Fe", "4i", 0, 0.3828, 0], ["Fe", "4j", 0, 0.1964, 0.5], ["B", "4i", 0, 0.275, 0], ["B", "4j", 0, 0.0898, 0.5], ["B", "4j", 0, 0.4579, 0.5]], "relaxed_in": "r²SCAN", "starting_structure": "a calculated one from the Alexandria database"}, "ground_state": {"method": "r²SCAN", "program": "dft", "energy_above_hull_meV_per_atom": 54, "magnetic_order": "ferromagnetic"}, "notes_on_the_results": {"notes": ["The free electrons' plasma energy is 4.14 eV (4.8 along a, 2.3 along b and 4.8 along c). The plasmon is given for light polarised along c, where the crystal conducts best. That polarisation's ε₁ first rises through zero at 1.57 eV, but with an ε₂ of 19 that is too damped to count as a plasmon. That polarisation has no plasmon up to 24 eV.", "For light polarised along c, the ε₂ of the transitions between bands is already over 1 at 0.3 eV, the lowest energy that is looked at, so no onset is given.", "At 633 nm, depending on the polarisation, it reflects 44% along a, 50% along b and 51% along c, a contrast of 7 points.", "The absorption of a small sphere of it in water has no strong, clear peak between 0.5 and 5 eV, but rises to 43 μm² per μm³ by 5 eV. The sphere's plasmon needs ε₁ near −3.5 and a small ε₂.", "From 7.05 eV to 7.79 eV, ε₁ is negative for one polarisation and positive for another, and that is the widest of several such stretches. But to count as hyperbolic it has to be larger in size than ε₂ in both, and no such range is 0.05 eV wide. Within that stretch it comes nearest at 7.44 eV, where ε is 0.29 + 8.4i along a, 1.1 + 7.4i along b and −1.3 + 8.7i along c."]}, "run_times": {"this_property": ["r²SCAN single point with independent-particle optics (11 atoms, 1,008 k-points, 58 empty bands, spin-polarised): 19 min on 16 vCPUs (AMD EPYC)."]}}